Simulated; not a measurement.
{"formula": "TiIr", "space_group": "Pm-3m", "property": "dilute substitutional solute", "of": {"solute": "Cu"}, "method": {"name": "r²SCAN supercell, relaxed in a fixed cell and corrected for its strain", "program": "dft", "known_error": "In pure non-magnetic metals, plain r²SCAN missed 22 measured heats of solution by 0.13 eV on average and up to 0.5, 32 changes of volume by 0.6 Å³ and up to 3.8, with transition metals' the worst, and 18 bindings with a vacancy by 0.07 eV and up to 0.2, and all three heats at saturation were 0.3 to 0.7 eV too high; no compound was checked; no magnet was checked in this functional."}, "notes": ["One atom of Cu took the place of one of Ir or Ti in a ferromagnetic supercell of 54 atoms that repeats every 9.3 Å, and the atoms were relaxed in the fixed cell. Each of two unlike sites was calculated.", "The values leave out spin–orbit coupling.", "The remaining notes are on the crystal's structure and ground state.", "A real form can lie above another if it is made at high pressure or temperature. DFT can also misrank two forms, as r²SCAN puts rutile above anatase, and hcp Co above bcc.", "The magnetic orders were compared without spin–orbit coupling, which is strong on Ir, and can change which is lowest."], "caution": "The crystal's structure or ground state is in some doubt; see the notes after the results.", "structure": {"cell": {"a": 3.106}, "sites": [["Ti", "1a", 0, 0, 0], ["Ir", "1b", 0.5, 0.5, 0.5]], "relaxed_in": "r²SCAN", "starting_structure": "a calculated one from the Materials Project"}, "values": {"heat_of_solution_from_its_element_eV": null, "heat_of_solution_at_saturation_eV": null, "change_of_volume_Å3_per_solute_atom": null}, "ground_state": {"method": "r²SCAN", "program": "dft", "energy_above_hull_meV_per_atom": 112, "magnetic_order": "ferromagnetic"}, "notes_on_the_results": {"notes": ["With the Cu on Ir or Ti, a check fails. The crystal itself has a lower form, into which the defect lets it relax. With the atom put back, the supercell of 54 atoms relaxes to 24 meV per atom under the crystal, or 1.28 eV in all. There Ir has moved furthest, by 0.44 Å, and to within 0.1 Å the space group is Pm. It seems to shift the Fermi level of so small a supercell, which can make its energy far too high. It changes the moments of atoms over 5.2 Å away by up to 0.4 μB, so the supercell has left the crystal's magnetic state. So the numbers below are only as calculated, and none counts as a value.", "Its heat of solution on Ir is −0.19 eV, counted from fcc Cu (space group Fm-3m), so dissolving it gives off heat. By these energies the host lies above a mixture of other phases, and so can't grow in equilibrium. The conditions that those would set stand in for its growth, with a chemical potential, counted from the element at 0 K, of −1.14 eV for Ir. The heat would be 0.30 eV on Ti. None of the compounds of Cu that were calculated would form first in that growth, so the heat at saturation is the same. With little or no cost even then, it may dissolve far beyond the dilute limit, or form a compound that isn't listed. The host lies 50 meV per atom above its competing phases of other formulas, and is taken as level with them for the chemical potentials, which is a convention: setting them by the host and some of those phases could move a heat by many times that much.", "With the Cu on Ir, relaxing moves the nearest atoms: 8 Ti by between 0.18 Å inwards and 0.26 Å outwards; 6 Ir by between 0.04 Å inwards and 0.15 Å outwards. The Cu ends 0.44 Å off the site, and as nearest neighbours has 8 Ti at 2.53 to 3.00 Å and 6 Ir at 2.78 to 3.55 Å. By the cell's stress and the host's bulk modulus, each atom of Cu would shrink the crystal by 0.6 Å³, or 4% of a mean atom's volume. One Ti lies 8.1 Å away, about as far as the supercell reaches, yet its bond to one Ti, which is 6.8 Å from the defect, goes from 2.63 to 2.73 Å. So the distortion may be that of the defect and its copies together, and a lone one's may differ. The solute is set against the supercell relaxed without it, which lies 1.28 eV under the undistorted crystal. The Cu has next to no moment. It changes the crystal's net moment by −18.44 μB. The supercell loses most of its net moment, so a lone defect's effect on the moment may be very different.", "No site between the atoms was calculated. Each cell was relaxed again after the Cu had been pushed 0.3 Å off its place, so that no symmetry could hold it. That lowered the cell's energy by 1.17 eV for the lone Cu on Ir and 0.90 eV for the lone Cu on Ti, and the results above are for those forms. A lower form may still have been missed. Zero-point motion and the entropy of vibrations are left out.", "The remaining notes are on the crystal's structure and ground state.", "The crystal lies 112 meV per atom above another structure of this formula, one from OQMD in space group Cmmm.", "DFT often gives a metal weak moments that the real one lacks, so this one's may not be real."]}, "run_times": {"this_property": ["Choice of a supercell: 4 s on 16 vCPUs (Intel Xeon).", "r²SCAN single point, 3 runs (2 atoms, 6,912 k-points, spin-polarised): 17 to 18 s each on 4 vCPUs (Intel Xeon), summing to 52 s.", "r²SCAN single point, 12 runs (54 atoms): from 19 s (3×3×3 k-mesh, spin-polarised) to 11 min (256 k-points) on 16 vCPUs, summing to 31 min.", "r²SCAN single point, 2 runs (54 atoms, 256 k-points, spin-polarised): 17 to 18 min each on 32 vCPUs (Intel Xeon).", "r²SCAN relaxation in a fixed cell, 10 runs (54 atoms, 3×3×3 k-mesh, spin-polarised): from 17 s (4 steps) to 36 min (29 steps) on 16 vCPUs, summing to 2.4 h.", "Together these used 64 vCPU-hours.", "Its runs, timed or not, include those on the perfect crystal, but not any shared ones behind its elements' energies and its competing phases."]}}